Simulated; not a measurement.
{"formula": "Na2WTe4O12", "space_group": "C2/c", "property": "electric field gradients and quadrupole couplings", "method": {"name": "r²SCAN", "program": "dft", "known_error": "In our tests on 74 crystals, 83 quadrupole couplings of various elements lay typically 10% from the measured ones, and within 25% four times in five, though small ones can be far off."}, "notes": ["The gradients are for atoms at rest. Vzz is the tensor's principal value of largest size. A coupling is the size of eQVzz/h, for the isotope's tabulated quadrupole moment Q (Stone, IAEA, INDC(NDS)-0833, 2021). A site's number counts its element's sites in the structure's order.", "Spin–orbit coupling is left out, which can move the gradients at and beside W and Te. In our tests it moved some heavy elements' by next to nothing, and Bi's in Bi₂Se₃ by over half.", "We haven't compared a gradient at W with measurement, so the known error doesn't cover it.", "The remaining notes are on the crystal's structure and ground state.", "In a wide-gap oxide of Ti, V, Nb, Ta, Mo or W, the gap in r²SCAN is typically 0 to 15% below the measured edge of absorption, by our tests."], "caution": "Some of these results are doubtful; see the notes after them.", "values": {"sites": {"Na": {"Vzz_1e21_V_per_m2": 1.0, "asymmetry": 0.67, "Vzz_axis": "at 86° to its shortest bond (to O)", "isotope": "23Na", "quadrupole_coupling_size_MHz": 2.52, "highest_NQR_line_MHz": 1.35}, "W": {"Vzz_1e21_V_per_m2": -9.77, "asymmetry": 0.6}, "Te1": {"Vzz_1e21_V_per_m2": -50.5, "asymmetry": 0.43}, "Te2": {"Vzz_1e21_V_per_m2": -54.3, "asymmetry": 0.17}, "O1": {"Vzz_1e21_V_per_m2": 12.1, "asymmetry": 0.19, "isotope": "17O", "quadrupole_coupling_size_MHz": 7.51, "highest_NQR_line_MHz": 2.24}, "O2": {"Vzz_1e21_V_per_m2": -2.59, "asymmetry": 0.85, "isotope": "17O", "quadrupole_coupling_size_MHz": 1.6, "highest_NQR_line_MHz": 0.435}, "O3": {"Vzz_1e21_V_per_m2": 8.49, "asymmetry": 0.43, "isotope": "17O", "quadrupole_coupling_size_MHz": 5.25, "highest_NQR_line_MHz": 1.52}, "O4": {"Vzz_1e21_V_per_m2": 11.6, "asymmetry": 0.45, "isotope": "17O", "quadrupole_coupling_size_MHz": 7.18, "highest_NQR_line_MHz": 2.08}, "O5": {"Vzz_1e21_V_per_m2": 10.3, "asymmetry": 0.74, "isotope": "17O", "quadrupole_coupling_size_MHz": 6.38, "highest_NQR_line_MHz": 1.76}, "O6": {"Vzz_1e21_V_per_m2": 11.6, "asymmetry": 0.43, "isotope": "17O", "quadrupole_coupling_size_MHz": 7.19, "highest_NQR_line_MHz": 2.09}}}, "structure": {"cell": {"a": 17.386, "b": 5.754, "c": 11.294, "beta": 104.73}, "sites": [["Na", "8f", 0.2117, 0.2347, 0.2661], ["W", "4e", 0, 0.3378, 0.25], ["Te", "8f", 0.0954, 0.2146, 0.5971], ["Te", "8f", 0.1561, 0.3234, 0.936], ["O", "8f", 0.0134, 0.3777, 0.6361], ["O", "8f", 0.0246, 0.1437, 0.1442], ["O", "8f", 0.1092, 0.398, 0.339], ["O", "8f", 0.1596, 0.1484, 0.7533], ["O", "8f", 0.1628, 0.4876, 0.5899], ["O", "8f", 0.2431, 0.0741, 0.0731]], "relaxed_in": "r²SCAN", "starting_structure": "a measured one from the Crystallography Open Database"}, "ground_state": {"method": "r²SCAN", "program": "dft", "energy_above_hull_meV_per_atom": 0, "magnetic_order": "none"}, "notes_on_the_results": {"notes": ["Where the asymmetry is near 1, Vzz's sign and axis say little."]}, "run_times": {"this_property": ["r²SCAN single point with electric field gradients (38 atoms, 80 k-points): 22 s on 16 vCPUs (AMD EPYC)."]}}